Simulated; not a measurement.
{"formula": "TlPb2YBr8", "space_group": "P2/m", "property": "refractive index and optical absorption", "method": {"name": "r²SCAN with spin–orbit coupling, by independent particles, with the shift that would give HSE06's gap without the coupling, and without excitons, local fields or phonons", "program": "dft", "known_error": "In our tests it missed 15 measured gaps of compounds of Tl, Pb or Bi by 0.4 eV on average, mostly too low, and eight refractive indices were 4% too high."}, "notes": ["Each transition is smeared by 0.1 eV, which limits how well an onset is placed.", "If this is a halide perovskite, its gap with the coupling is far too narrow: in our tests by 0.5 eV with germanium, and in static cubic cells by 1.1 to 2.1 with tin and 1.5 with lead.", "The remaining notes are on the crystal's structure and ground state.", "The gap of a halide in r²SCAN+rVV10 is typically 25 to 35% too narrow, by our tests.", "With spin–orbit coupling a gap in r²SCAN+rVV10 is usually too narrow, so it needn't be nearer the real one than the gap without."], "structure": {"cell": {"a": 6.733, "b": 9.066, "c": 7.085, "beta": 90.71}, "sites": [["Tl", "1a", 0, 0, 0], ["Pb", "2l", 0.5, 0.2499, 0.5], ["Y", "1b", 0, 0.5, 0], ["Br", "2m", 0.2558, 0, 0.6234], ["Br", "2n", 0.2267, 0.5, 0.6672], ["Br", "4o", 0.2516, 0.2819, 0.1434]], "relaxed_in": "r²SCAN+rVV10", "starting_structure": "a calculated one from the Alexandria database"}, "values": {"refractive_index_at_long_wavelengths": 2.1, "electronic_permittivity": 4.4, "refractive_index_at_589_nm": 2.21, "refractive_index_at_589_nm_by_polarisation": {"at 16° from c": 2.19, "at 16° from a": 2.21, "along b": 2.24}, "birefringence_at_long_wavelengths": 0.055, "birefringence_at_589_nm": 0.054, "abbe_number": 12, "onset_of_direct_absorption_at_1_per_μm_eV": 3.2, "onset_above_band_gap_eV": 0.37, "onset_of_direct_absorption_at_10_per_μm_eV": 3.67, "direct_absorption_at_589_nm_per_μm": 0, "efficiency_of_an_ideal_solar_cell_0.5_μm_thick_by_direct_absorption_percent": 2.5}, "ground_state": {"method": "r²SCAN+rVV10", "program": "dft", "energy_above_hull_meV_per_atom": 63, "magnetic_order": "none"}, "notes_on_the_results": {"notes": ["Every transition is moved up by 0.46 eV, which without the coupling would make the least direct gap 3.66 eV, as in HSE06. The coupling narrows r²SCAN's least direct gap by 0.50 eV, to 2.70 eV, which the shift makes 3.16 eV. It narrows r²SCAN's band gap by 0.61 eV, and the same change turns the 3.44 eV in HSE06 into 2.83 eV.", "The polarisations' onsets lie close together: their spread, from where one reaches 1 per μm to where all do, is 0.08 eV.", "Up to 10 eV, the mean ε₂, smoothed by 0.1 eV, has a peak of 5.6 at 6.1 eV.", "Sunlight (AM1.5G) offers 2.9 mA/cm² above the band gap of 2.83 eV, of which a film 500 nm thick on a mirror, with no reflection at its front, absorbs 1.1 by direct transitions. With only the radiative loss of a perfect absorber with that gap, a film's efficiency would be 2.5%. With so indirect a gap a real film also absorbs with a phonon's help, as silicon does, and could be far more efficient.", "Without the coupling, by the same functional and shift, absorption would reach 1 per μm at 3.92 eV, which is 0.48 eV above its band gap of 3.44 eV; the spread between polarisations would be 0.17 eV; the index at 589 nm would be 2.14; the Abbe number would be 16.2; a film's efficiency would be 0.1%."]}, "run_times": {"this_property": ["r²SCAN single point, 2 runs (12 atoms): 11 s (24 k-points) and 27 s (96 k-points) on 4 vCPUs (Intel Xeon).", "r²SCAN single point with band energies, 2 runs (12 atoms, 24 k-points): 10 s (bands at 71 k-points) and 10 s (bands at 61 k-points) on 16 vCPUs (Intel Xeon).", "r²SCAN single point with band energies (12 atoms, 24 k-points, bands at 20 k-points): 17 s on 4 vCPUs (Intel Xeon).", "HSE06 single point with band energies (12 atoms, 24 k-points, bands at 7 k-points): 20 s on 16 vCPUs (Intel Xeon).", "r²SCAN+SOC single point with band energies (12 atoms, 24 k-points, with a search for the band edges over many further k-points): 22 s on 16 vCPUs (Intel Xeon).", "r²SCAN+SOC single point with independent-particle optics (12 atoms, 84 k-points, 672-point k-mesh for the optics, 266 bands): 11 min on 16 vCPUs (Intel Xeon).", "r²SCAN single point with independent-particle optics (12 atoms, 84 k-points, 672-point k-mesh for the optics, 133 bands): 54 s on 16 vCPUs (Intel Xeon).", "r²SCAN single point with independent-particle optics (12 atoms, 36 k-points, 18-point k-mesh for the optics, 133 bands, k·p interpolation between the k-points): 79 s on 4 vCPUs (Intel Xeon).", "Together these used 3.7 vCPU-hours."]}}